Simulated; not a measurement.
{"formula": "LiTiS2", "space_group": "R-3m", "property": "Bader charges", "method": {"name": "r²SCAN, with Bader's analysis of the density", "program": "our DFT code", "known_error": "In our tests on over 100 crystals, our DFT code's and VASP's mean charges of an element differed by 0.01 e in the median, and by about 0.3 e at most, in perchlorates, where our DFT code's match a calculation with all the electrons."}, "notes": ["A Bader charge is not an oxidation state: in a salt it's usually smaller, and in an alloy it also counts how the atoms share the space.", "Our own script averages the atoms' charges, and gives any maximum of the density on a bond between two like atoms of a non-metal or metalloid to those atoms.", "Electrons between the atoms, as in an electride, count as an atom's unless the density has a maximum there.", "The remaining notes are on the crystal's structure and ground state.", "A real form can lie above another if it is made at high pressure or temperature. DFT can also misrank two forms, as r²SCAN puts rutile above anatase, and hcp Co above bcc.", "Without a U, r²SCAN can turn an insulating sulfide or selenide with moments into a metal, as r²SCAN did GaV₄S₈ in our tests, though most such metals had no gap in HSE06 either.", "r²SCAN can give a metal moments that are too large, or that the real one lacks, and can choose the wrong order."], "structure": {"cell": {"a": 3.516, "c": 18.205}, "sites": [["Li", "3a", 0, 0, 0], ["Ti", "3b", 0, 0, 0.5], ["S", "6c", 0, 0, 0.2452]], "relaxed_in": "r²SCAN", "starting_structure": "a calculated one from the Materials Project"}, "values": {"mean_charges_e": {"Li": 0.9, "Ti": 1.73, "S": -1.32}, "mean_basin_volumes_Å3": {"Li": 3.5, "Ti": 9.5, "S": 26.0}}, "ground_state": {"method": "r²SCAN", "program": "our DFT code", "energy_above_hull_meV_per_atom": 7, "magnetic_order": "antiferromagnetic"}, "notes_on_the_results": {"notes": ["The remaining notes are on the crystal's structure and ground state.", "The crystal lies 7 meV per atom above another structure of this formula, a measured one (COD 1529788) in space group P-3m1."]}, "run_times": {"this_property": ["Our DFT code, r²SCAN single point with Bader charges (8 atoms, 2,400 k-points, spin-polarised): 31 s on 16 vCPUs (AMD EPYC)."]}}